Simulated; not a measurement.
{"formula": "RbHgScF6", "space_group": "P312", "property": "effective masses", "method": {"name": "r²SCAN without spin–orbit coupling or phonons, as the bare bands' conductivity masses, averaged over each edge's carriers at 300 K", "program": "The DFT code and BoltzTraP2 26.3.1", "known_error": "We have no test on bands as narrow as its holes', whose masses depend strongly on the functional, and whose real carriers often hop as small polarons, while in our tests the electrons' masses of 12 semiconductors were 8% off HSE06's."}, "notes": ["A carrier's mass is the harmonic mean over directions.", "The distance to the next band is the least at one k-point, among the states within 0.1 eV of the edge.", "Spin–orbit coupling on its heavy atoms can change the masses markedly.", "Values are capped at 50 mₑ. A heavier mass is only rough, and the interpolation's noise can make it far too light.", "Coordinates of k are in the reciprocal axes of the conventional cell.", "The remaining notes are on the crystal's structure and ground state.", "The gap of a halide in r²SCAN is typically 25 to 35% too narrow, by our tests.", "With spin–orbit coupling a gap in r²SCAN is usually too narrow, so it needn't be nearer the real one than the gap without."], "values": {"electron_mass_mₑ": 0.98, "electron_masses_by_direction_mₑ": {"in the ab plane": 0.86, "along c": 1.4}, "electron_density_of_states_mass_mₑ": 0.97, "effective_density_of_conduction_states_at_300_K_per_cm3": 2.4e+19, "conduction_bottom_at": "Γ", "distance_to_the_next_conduction_band_eV": 2.84, "hole_mass_mₑ": 15, "hole_masses_by_direction_mₑ": {"in the ab plane": 10, "along c": "over 50"}, "hole_density_of_states_mass_mₑ": 18, "effective_density_of_valence_states_at_300_K_per_cm3": 1.8e+21, "valence_top_at": "near k = (0, 0, 0.24)", "distance_to_the_next_valence_band_eV": 0.0}, "structure": {"cell": {"a": 5.906, "c": 5.725}, "sites": [["Rb", "1a", 0, 0, 0], ["Hg", "1d", "1/3", "2/3", 0.5], ["Sc", "1f", "2/3", "1/3", 0.5], ["F", "6l", 0.3966, 0.0354, 0.3028]], "relaxed_in": "r²SCAN", "starting_structure": "a calculated one from the Alexandria database"}, "ground_state": {"method": "r²SCAN", "program": "dft", "energy_above_hull_meV_per_atom": 55, "magnetic_order": "none"}, "notes_on_the_results": {"notes": ["Holes, whose edge lies at a point near k = (0, 0, 0.24): 10.5 mₑ in the ab plane and 93 along c, with a harmonic mean of 14.9. Their density-of-states mass, with all bands and valleys, is 17.6 mₑ. At the edge's own wavevector, the next band lies 0.03 eV lower. Among the states within 0.1 eV of the edge, that vertical distance falls to zero."]}, "run_times": {"this_property": ["r²SCAN single point with band energies, 4 runs (9 atoms, 4×4×4 k-mesh): from 7 s (bands at 29 k-points) to 21 s (bands at 76 k-points) on 4 vCPUs, summing to 56 s.", "r²SCAN single point with band energies, 2 runs (9 atoms, 4×4×4 k-mesh, bands at 320 k-points): 24 to 34 s each on 16 vCPUs (Intel Xeon).", "BoltzTraP2, band interpolation and Boltzmann transport (9 atoms, 3 bands, 125 irreducible k-points): 4 s on 4 vCPUs (AMD EPYC).", "Together these used 19 vCPU-minutes."]}}